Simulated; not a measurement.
{"formula": "Y5Se6", "space_group": "C2/m", "property": "orbital make-up of the electronic states", "method": {"name": "r²SCAN+rVV10, with Löwdin's projections of the states", "program": "our DFT code", "known_error": "In our tests on 61 crystals, our DFT code and VASP agreed within 0.05 eV on a centre and 1 point on a share nine times in ten, but another choice of orbitals often changes a share by 10 to 60% of itself, and typically moves a centre by 0.1 eV, or by 0.3 for an early metal's d and 0.7 for a metal's p."}, "notes": ["Our DFT code projects the states on free atoms' orbitals, made orthogonal by Löwdin's method, and our own script averages over energy, so counts and shares are approximate.", "A shell's centre is the mean energy of the middle 80% of its filled states, over all its element's atoms, and its marks are the means around their 10% and 90% points. Its count includes its share of the bonds, so a formally empty shell has one too.", "Energies are from the Fermi level, and states are counted down to −17 eV. A shell may have gaps between its marks, so its centre is a mean and needn't be a level. Weight in a distant band can pull a mark far out, and the centre too.", "Densities of states are of both spins, and are converged to about 5%, except beside narrow peaks and in dips. Those at the Fermi level are averaged over about 0.1 eV, so beside a steep edge they take in its tail.", "The rest of the states lies in shells that aren't named, such as most elements' outer s, or in no orbital, as between the atoms. Most metals' empty p shells aren't projected on, so their neighbours' counts and shares take in part of that weight.", "The d shell of Y is wide enough to take in part of the neighbours' states, so its weight in the filled states and at the Fermi level can be too high.", "These states are calculated without spin–orbit coupling, which would split Se 4p."], "values": {"filled_shells": {"Y 4d": {"electrons_per_atom": 2.1, "centre_eV": null, "lower_mark_eV": null, "upper_mark_eV": -0.3}, "Se 4p": {"electrons_per_atom": 4.6, "centre_eV": -4.59, "lower_mark_eV": -5.8, "upper_mark_eV": -3.4}}, "states_at_the_fermi_level_per_eV_per_atom": 0.39, "mean_states_per_eV_per_atom_in_ranges_from_the_fermi_level": {"−1.5 to 0 eV": 0.18, "−0.3 to 0 eV": 0.35, "0 to 0.3 eV": 0.42, "0 to 1.5 eV": 0.52}, "shares_at_the_fermi_level_percent": {"Y 4d": 84, "Se 4p": 10, "the rest": 5}, "states_at_the_fermi_level_per_eV_per_atom_of_its_element": {"Y 4d": 0.72, "Se 4p": 0.075}}, "structure": {"cell": {"a": 6.996, "b": 12.107, "c": 6.988, "beta": 109.53}, "sites": [["Y", "2a", 0, 0, 0], ["Y", "4g", 0, 0.3353, 0], ["Y", "4h", 0, 0.1654, 0.5], ["Se", "4i", 0.2539, 0, 0.7442], ["Se", "8j", 0.247, 0.3354, 0.7477]], "relaxed_in": "r²SCAN+rVV10", "starting_structure": "a calculated one from the Alexandria database"}, "ground_state": {"method": "r²SCAN+rVV10", "program": "our DFT code", "energy_above_hull_meV_per_atom": 0, "magnetic_order": "none"}, "notes_on_the_results": {"notes": ["Part of Y 4d lies far down, among the s bands, which pull its lower mark down to −11.4 eV, and can pull its centre too, which comes out at −4.19 eV, so neither is given as a value.", "Within 1.5 eV of the Fermi level the density of states, per eV and atom and averaged over about 0.1 eV, is highest (0.80) at the upper end of that range. Unaveraged, it is under 0.002, as in a gap or a very light band, from about −2.73 to −1.38 eV."]}, "run_times": {"this_property": ["Our DFT code, r²SCAN+rVV10 single point with density of states (11 atoms, 6×6×6 k-mesh, 1,440-point k-mesh for the density of states): 41 s on 16 vCPUs (AMD EPYC)."]}}